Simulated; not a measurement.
{"formula": "Sc4GaGeC2", "space_group": "P-6m2", "property": "Bader charges", "method": {"name": "r²SCAN, with Bader's analysis of the density", "program": "our DFT code", "known_error": "In our tests on over 100 crystals, our DFT code's and VASP's mean charges of an element differed by 0.01 e in the median, and by about 0.3 e at most, in perchlorates, where our DFT code's match a calculation with all the electrons."}, "notes": ["A Bader charge is not an oxidation state: in a salt it's usually smaller, and in an alloy it also counts how the atoms share the space.", "Our own script averages the atoms' charges, and gives any maximum of the density on a bond between two like atoms of a non-metal or metalloid to those atoms.", "Electrons between the atoms, as in an electride, count as an atom's unless the density has a maximum there."], "values": {"mean_charges_e": {"Sc": 1.66, "Ga": -1.11, "Ge": -1.13, "C": -2.2}, "mean_basin_volumes_Å3": {"Sc": 10.7, "Ga": 29.8, "Ge": 28.3, "C": 17.4}}, "structure": {"cell": {"a": 3.307, "c": 14.321}, "sites": [["Sc", "2g", 0, 0, 0.3405], ["Sc", "2h", "1/3", "2/3", 0.168], ["Ga", "1a", 0, 0, 0], ["Ge", "1d", "1/3", "2/3", 0.5], ["C", "2i", "2/3", "1/3", 0.255]], "relaxed_in": "r²SCAN", "starting_structure": "a calculated one from the Open Quantum Materials Database"}, "ground_state": {"method": "r²SCAN", "program": "our DFT code", "energy_above_hull_meV_per_atom": 53, "magnetic_order": "none"}, "run_times": {"this_property": ["Our DFT code, r²SCAN single point with Bader charges (8 atoms, 900 k-points): 22 s on 4 vCPUs (AMD EPYC)."]}}